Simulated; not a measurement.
{"series": "A free film of ZrO2, 6 layers of cations thick, with 4 in each, at its crystal's own lattice, doped with 1 × (1 Al for Zr and 1 F for O) in the cell", "what_changes": "the phase and its face", "about": "These values are gathered from the members' own records, and the series may have further members that aren't given here. A pair of members is compared in the methods that have both. The methods disagree on it if two put it in opposite orders, each by more than any stated margin, and it's otherwise too close to tell if one is within that margin. Signs are counted likewise. A percentage is null where the mean size is within the margin. Agreement between methods doesn't show that they're right.", "quantities": [{"quantity": "the segregation energy from the middle to the top layer, in eV for each atom of the first-named dopant", "methods_and_checks": ["Single points, in VASP unless another code is named, on r²SCAN+rVV10 structures that the learned potential PET-MAD searched, at 0 K with static nuclei. One-shot HSE06 is HSE06's energy and levels on r²SCAN+rVV10's orbitals, without self-consistency. Each member is in the lowest form that was found to keep its phase and its dopants' depth, and their sites in those needn't be alike. r²SCAN+rVV10's segregation energies, against 4 estimated from annealed surfaces (Y in ZrO2 and Al2O3, Ca in MgO and Mg in Al2O3): 143% off on average (our mark is 50%), and 3 are too large in size; 4 of 4 have the right sign. This missed our marks. Their trends across dopants, and the solution energies, are unchecked. A search with twice the effort, from another seed, found a lower form, by over 0.05 eV a cell, in 3 of 35 of the dopants' depths that keep their phase. The largest gain was 1.05 eV a cell, or 70% of their mean solution energy."], "members": [{"member": "monoclinic (P2₁/c), (-111)", "r²SCAN+rVV10": -1.017, "r²SCAN": -1.016, "PBEsol": -0.956, "LDA": -0.928, "one-shot HSE06": -1.07}, {"member": "monoclinic (P2₁/c), (001)", "note": "Its record lists doubts.", "r²SCAN+rVV10": -1.777, "r²SCAN": -1.749, "PBEsol": -1.602, "LDA": -1.709, "one-shot HSE06": -1.825}, {"member": "polar orthorhombic (Pca2₁), (001), with 2 × (OH⁻ added on the polarisation's positive face and H⁺ added on its negative one)", "note": "Its record lists doubts. With the dopants in the middle, the bonds of a face's layer change by 0.61 Å, though the film passes our mark, so the values that count from it include that rearrangement. Its top is the polarisation's negative face.", "r²SCAN+rVV10": -1.194, "r²SCAN": -1.071, "PBEsol": -1.059, "LDA": -1.14, "one-shot HSE06": -1.139}, {"member": "polar orthorhombic (Pca2₁), (100)", "note": "Its record lists doubts.", "r²SCAN+rVV10": -1.413, "r²SCAN": -1.366, "PBEsol": -1.408, "LDA": -1.502, "one-shot HSE06": -1.531}, {"member": "tetragonal (P4₂/nmc), (101)", "r²SCAN+rVV10": -1.018, "r²SCAN": -0.996, "PBEsol": -0.963, "LDA": -0.962, "one-shot HSE06": -1.067}], "agreement": {"margin": 0.03, "all methods": {"on_each_member's_sign": {"agree": 5, "disagree": 0}, "on_each_pair's_order": {"agree": 9, "disagree": 0, "too_close_to_tell": 1}}, "r²SCAN against r²SCAN+rVV10": {"on_each_member's_sign": {"agree": 5, "disagree": 0}, "on_each_pair's_order": {"agree": 9, "disagree": 0, "too_close_to_tell": 1}, "mean_difference": 0.0442, "mean_absolute_difference_as_percent_of_the_mean_size": 3.4, "mean_absolute_difference_in_changes_between_members_as_percent_of_their_mean_size": 14.0}, "PBEsol against r²SCAN+rVV10": {"on_each_member's_sign": {"agree": 5, "disagree": 0}, "on_each_pair's_order": {"agree": 9, "disagree": 0, "too_close_to_tell": 1}, "mean_difference": 0.0862, "mean_absolute_difference_as_percent_of_the_mean_size": 6.7, "mean_absolute_difference_in_changes_between_members_as_percent_of_their_mean_size": 21.9}, "LDA against r²SCAN+rVV10": {"on_each_member's_sign": {"agree": 5, "disagree": 0}, "on_each_pair's_order": {"agree": 9, "disagree": 0, "too_close_to_tell": 1}, "mean_difference": 0.0356, "mean_absolute_difference_as_percent_of_the_mean_size": 5.5, "mean_absolute_difference_in_changes_between_members_as_percent_of_their_mean_size": 19.3}, "one-shot HSE06 against r²SCAN+rVV10": {"on_each_member's_sign": {"agree": 5, "disagree": 0}, "on_each_pair's_order": {"agree": 9, "disagree": 0, "too_close_to_tell": 1}, "mean_difference": -0.0426, "mean_absolute_difference_as_percent_of_the_mean_size": 5.0, "mean_absolute_difference_in_changes_between_members_as_percent_of_their_mean_size": 18.3}}}, {"quantity": "the segregation energy from the middle to the second layer, in eV for each atom of the first-named dopant", "methods_and_checks": ["Single points, in VASP unless another code is named, on r²SCAN+rVV10 structures that the learned potential PET-MAD searched, at 0 K with static nuclei. One-shot HSE06 is HSE06's energy and levels on r²SCAN+rVV10's orbitals, without self-consistency. Each member is in the lowest form that was found to keep its phase and its dopants' depth, and their sites in those needn't be alike. r²SCAN+rVV10's segregation energies, against 4 estimated from annealed surfaces (Y in ZrO2 and Al2O3, Ca in MgO and Mg in Al2O3): 143% off on average (our mark is 50%), and 3 are too large in size; 4 of 4 have the right sign. This missed our marks. Their trends across dopants, and the solution energies, are unchecked. A search with twice the effort, from another seed, found a lower form, by over 0.05 eV a cell, in 3 of 35 of the dopants' depths that keep their phase. The largest gain was 1.05 eV a cell, or 70% of their mean solution energy."], "members": [{"member": "monoclinic (P2₁/c), (-111)", "r²SCAN+rVV10": -0.236, "r²SCAN": -0.245, "PBEsol": -0.226, "LDA": -0.19, "one-shot HSE06": -0.267}, {"member": "monoclinic (P2₁/c), (001)", "note": "Its record lists doubts.", "r²SCAN+rVV10": -0.615, "r²SCAN": -0.609, "PBEsol": -0.52, "LDA": -0.517, "one-shot HSE06": -0.606}, {"member": "polar orthorhombic (Pca2₁), (100)", "note": "Its record lists doubts.", "r²SCAN+rVV10": -0.553, "r²SCAN": -0.512, "PBEsol": -0.657, "LDA": -0.826, "one-shot HSE06": -0.639}, {"member": "tetragonal (P4₂/nmc), (101)", "r²SCAN+rVV10": -0.258, "r²SCAN": -0.273, "PBEsol": -0.233, "LDA": -0.168, "one-shot HSE06": -0.299}], "agreement": {"margin": 0.03, "all methods": {"on_each_member's_sign": {"agree": 4, "disagree": 0}, "on_each_pair's_order": {"agree": 4, "disagree": 1, "too_close_to_tell": 1}}, "r²SCAN against r²SCAN+rVV10": {"on_each_member's_sign": {"agree": 4, "disagree": 0}, "on_each_pair's_order": {"agree": 5, "disagree": 0, "too_close_to_tell": 1}, "mean_difference": 0.00575, "mean_absolute_difference_as_percent_of_the_mean_size": 4.3, "mean_absolute_difference_in_changes_between_members_as_percent_of_their_mean_size": 12.8}, "PBEsol against r²SCAN+rVV10": {"on_each_member's_sign": {"agree": 4, "disagree": 0}, "on_each_pair's_order": {"agree": 4, "disagree": 1, "too_close_to_tell": 1}, "mean_difference": 0.0065, "mean_absolute_difference_as_percent_of_the_mean_size": 14.1, "mean_absolute_difference_in_changes_between_members_as_percent_of_their_mean_size": 42.7}, "LDA against r²SCAN+rVV10": {"on_each_member's_sign": {"agree": 4, "disagree": 0}, "on_each_pair's_order": {"agree": 4, "disagree": 1, "too_close_to_tell": 1}, "mean_difference": -0.00975, "mean_absolute_difference_as_percent_of_the_mean_size": 30.5, "mean_absolute_difference_in_changes_between_members_as_percent_of_their_mean_size": 80.8}, "one-shot HSE06 against r²SCAN+rVV10": {"on_each_member's_sign": {"agree": 4, "disagree": 0}, "on_each_pair's_order": {"agree": 4, "disagree": 1, "too_close_to_tell": 1}, "mean_difference": -0.0372, "mean_absolute_difference_as_percent_of_the_mean_size": 10.0, "mean_absolute_difference_in_changes_between_members_as_percent_of_their_mean_size": 20.6}}}, {"quantity": "the segregation energy from the second to the top layer, in eV for each atom of the first-named dopant", "methods_and_checks": ["Single points, in VASP unless another code is named, on r²SCAN+rVV10 structures that the learned potential PET-MAD searched, at 0 K with static nuclei. One-shot HSE06 is HSE06's energy and levels on r²SCAN+rVV10's orbitals, without self-consistency. Each member is in the lowest form that was found to keep its phase and its dopants' depth, and their sites in those needn't be alike. r²SCAN+rVV10's segregation energies, against 4 estimated from annealed surfaces (Y in ZrO2 and Al2O3, Ca in MgO and Mg in Al2O3): 143% off on average (our mark is 50%), and 3 are too large in size; 4 of 4 have the right sign. This missed our marks. Their trends across dopants, and the solution energies, are unchecked. A search with twice the effort, from another seed, found a lower form, by over 0.05 eV a cell, in 3 of 35 of the dopants' depths that keep their phase. The largest gain was 1.05 eV a cell, or 70% of their mean solution energy."], "members": [{"member": "monoclinic (P2₁/c), (-111)", "r²SCAN+rVV10": -0.781, "r²SCAN": -0.771, "PBEsol": -0.73, "LDA": -0.738, "one-shot HSE06": -0.803}, {"member": "monoclinic (P2₁/c), (001)", "note": "Its record lists doubts.", "r²SCAN+rVV10": -1.161, "r²SCAN": -1.14, "PBEsol": -1.082, "LDA": -1.192, "one-shot HSE06": -1.219}, {"member": "polar orthorhombic (Pca2₁), (100)", "note": "Its record lists doubts.", "r²SCAN+rVV10": -0.86, "r²SCAN": -0.854, "PBEsol": -0.751, "LDA": -0.676, "one-shot HSE06": -0.893}, {"member": "tetragonal (P4₂/nmc), (101)", "r²SCAN+rVV10": -0.76, "r²SCAN": -0.723, "PBEsol": -0.729, "LDA": -0.794, "one-shot HSE06": -0.768}], "agreement": {"margin": 0.03, "all methods": {"on_each_member's_sign": {"agree": 4, "disagree": 0}, "on_each_pair's_order": {"agree": 3, "disagree": 3}}, "r²SCAN against r²SCAN+rVV10": {"on_each_member's_sign": {"agree": 4, "disagree": 0}, "on_each_pair's_order": {"agree": 5, "disagree": 0, "too_close_to_tell": 1}, "mean_difference": 0.0185, "mean_absolute_difference_as_percent_of_the_mean_size": 2.1, "mean_absolute_difference_in_changes_between_members_as_percent_of_their_mean_size": 8.1}, "PBEsol against r²SCAN+rVV10": {"on_each_member's_sign": {"agree": 4, "disagree": 0}, "on_each_pair's_order": {"agree": 3, "disagree": 0, "too_close_to_tell": 3}, "mean_difference": 0.0675, "mean_absolute_difference_as_percent_of_the_mean_size": 7.6, "mean_absolute_difference_in_changes_between_members_as_percent_of_their_mean_size": 20.4}, "LDA against r²SCAN+rVV10": {"on_each_member's_sign": {"agree": 4, "disagree": 0}, "on_each_pair's_order": {"agree": 3, "disagree": 2, "too_close_to_tell": 1}, "mean_difference": 0.0405, "mean_absolute_difference_as_percent_of_the_mean_size": 8.2, "mean_absolute_difference_in_changes_between_members_as_percent_of_their_mean_size": 56.8}, "one-shot HSE06 against r²SCAN+rVV10": {"on_each_member's_sign": {"agree": 4, "disagree": 0}, "on_each_pair's_order": {"agree": 5, "disagree": 0, "too_close_to_tell": 1}, "mean_difference": -0.0303, "mean_absolute_difference_as_percent_of_the_mean_size": 3.4, "mean_absolute_difference_in_changes_between_members_as_percent_of_their_mean_size": 12.6}}}, {"quantity": "the solution energy in the middle, against the dopants' and the host's own compounds and free HF and H2O at 0 K, in eV for each atom of the first-named dopant", "methods_and_checks": ["Single points, in VASP unless another code is named, on r²SCAN+rVV10 structures that the learned potential PET-MAD searched, at 0 K with static nuclei. One-shot HSE06 is HSE06's energy and levels on r²SCAN+rVV10's orbitals, without self-consistency. Each member is in the lowest form that was found to keep its phase and its dopants' depth, and their sites in those needn't be alike. r²SCAN+rVV10's segregation energies, against 4 estimated from annealed surfaces (Y in ZrO2 and Al2O3, Ca in MgO and Mg in Al2O3): 143% off on average (our mark is 50%), and 3 are too large in size; 4 of 4 have the right sign. This missed our marks. Their trends across dopants, and the solution energies, are unchecked. A search with twice the effort, from another seed, found a lower form, by over 0.05 eV a cell, in 3 of 35 of the dopants' depths that keep their phase. The largest gain was 1.05 eV a cell, or 70% of their mean solution energy."], "members": [{"member": "monoclinic (P2₁/c), (-111)", "r²SCAN+rVV10": 0.466, "r²SCAN": 0.447, "PBEsol": 0.508, "LDA": 0.433, "one-shot HSE06": 0.544}, {"member": "monoclinic (P2₁/c), (001)", "note": "Its record lists doubts.", "r²SCAN+rVV10": 0.219, "r²SCAN": 0.185, "PBEsol": 0.284, "LDA": 0.292, "one-shot HSE06": 0.313}, {"member": "polar orthorhombic (Pca2₁), (001), with 2 × (OH⁻ added on the polarisation's positive face and H⁺ added on its negative one)", "note": "Its record lists doubts. With the dopants in the middle, the bonds of a face's layer change by 0.61 Å, though the film passes our mark, so the values that count from it include that rearrangement. Its top is the polarisation's negative face.", "r²SCAN+rVV10": -0.21, "r²SCAN": -0.315, "PBEsol": -0.248, "LDA": -0.232, "one-shot HSE06": -0.21}, {"member": "polar orthorhombic (Pca2₁), (100)", "note": "Its record lists doubts.", "r²SCAN+rVV10": -0.111, "r²SCAN": -0.164, "PBEsol": -0.011, "LDA": 0.021, "one-shot HSE06": -0.018}, {"member": "tetragonal (P4₂/nmc), (101)", "r²SCAN+rVV10": 0.21, "r²SCAN": 0.14, "PBEsol": 0.234, "LDA": 0.27, "one-shot HSE06": 0.227}], "agreement": {"margin": 0.03, "all methods": {"on_each_member's_sign": {"agree": 4, "disagree": 0, "too_close_to_tell": 1}, "on_each_pair's_order": {"agree": 9, "disagree": 0, "too_close_to_tell": 1}}, "r²SCAN against r²SCAN+rVV10": {"on_each_member's_sign": {"agree": 5, "disagree": 0}, "on_each_pair's_order": {"agree": 9, "disagree": 0, "too_close_to_tell": 1}, "mean_difference": -0.0562, "mean_absolute_difference_as_percent_of_the_mean_size": 23.1, "mean_absolute_difference_in_changes_between_members_as_percent_of_their_mean_size": 12.4}, "PBEsol against r²SCAN+rVV10": {"on_each_member's_sign": {"agree": 4, "disagree": 0, "too_close_to_tell": 1}, "on_each_pair's_order": {"agree": 9, "disagree": 0, "too_close_to_tell": 1}, "mean_difference": 0.0386, "mean_absolute_difference_as_percent_of_the_mean_size": 22.1, "mean_absolute_difference_in_changes_between_members_as_percent_of_their_mean_size": 18.8}, "LDA against r²SCAN+rVV10": {"on_each_member's_sign": {"agree": 4, "disagree": 0, "too_close_to_tell": 1}, "on_each_pair's_order": {"agree": 9, "disagree": 0, "too_close_to_tell": 1}, "mean_difference": 0.042, "mean_absolute_difference_as_percent_of_the_mean_size": 26.3, "mean_absolute_difference_in_changes_between_members_as_percent_of_their_mean_size": 25.3}, "one-shot HSE06 against r²SCAN+rVV10": {"on_each_member's_sign": {"agree": 4, "disagree": 0, "too_close_to_tell": 1}, "on_each_pair's_order": {"agree": 9, "disagree": 0, "too_close_to_tell": 1}, "mean_difference": 0.0564, "mean_absolute_difference_as_percent_of_the_mean_size": 23.2, "mean_absolute_difference_in_changes_between_members_as_percent_of_their_mean_size": 15.7}}}, {"quantity": "the solution energy in the top layer, against the dopants' and the host's own compounds and free HF and H2O at 0 K, in eV for each atom of the first-named dopant", "methods_and_checks": ["Single points, in VASP unless another code is named, on r²SCAN+rVV10 structures that the learned potential PET-MAD searched, at 0 K with static nuclei. One-shot HSE06 is HSE06's energy and levels on r²SCAN+rVV10's orbitals, without self-consistency. Each member is in the lowest form that was found to keep its phase and its dopants' depth, and their sites in those needn't be alike. r²SCAN+rVV10's segregation energies, against 4 estimated from annealed surfaces (Y in ZrO2 and Al2O3, Ca in MgO and Mg in Al2O3): 143% off on average (our mark is 50%), and 3 are too large in size; 4 of 4 have the right sign. This missed our marks. Their trends across dopants, and the solution energies, are unchecked. A search with twice the effort, from another seed, found a lower form, by over 0.05 eV a cell, in 3 of 35 of the dopants' depths that keep their phase. The largest gain was 1.05 eV a cell, or 70% of their mean solution energy."], "members": [{"member": "monoclinic (P2₁/c), (-111)", "r²SCAN+rVV10": -0.551, "r²SCAN": -0.569, "PBEsol": -0.447, "LDA": -0.495, "one-shot HSE06": -0.527}, {"member": "monoclinic (P2₁/c), (001)", "note": "Its record lists doubts.", "r²SCAN+rVV10": -1.557, "r²SCAN": -1.564, "PBEsol": -1.317, "LDA": -1.416, "one-shot HSE06": -1.511}, {"member": "polar orthorhombic (Pca2₁), (001), with 2 × (OH⁻ added on the polarisation's positive face and H⁺ added on its negative one)", "note": "Its record lists doubts. With the dopants in the middle, the bonds of a face's layer change by 0.61 Å, though the film passes our mark, so the values that count from it include that rearrangement. Its top is the polarisation's negative face.", "r²SCAN+rVV10": -1.404, "r²SCAN": -1.386, "PBEsol": -1.307, "LDA": -1.372, "one-shot HSE06": -1.349}, {"member": "polar orthorhombic (Pca2₁), (100)", "note": "Its record lists doubts.", "r²SCAN+rVV10": -1.524, "r²SCAN": -1.53, "PBEsol": -1.42, "LDA": -1.481, "one-shot HSE06": -1.549}, {"member": "tetragonal (P4₂/nmc), (101)", "r²SCAN+rVV10": -0.808, "r²SCAN": -0.856, "PBEsol": -0.728, "LDA": -0.692, "one-shot HSE06": -0.84}], "agreement": {"margin": 0.03, "all methods": {"on_each_member's_sign": {"agree": 5, "disagree": 0}, "on_each_pair's_order": {"agree": 8, "disagree": 1, "too_close_to_tell": 1}}, "r²SCAN against r²SCAN+rVV10": {"on_each_member's_sign": {"agree": 5, "disagree": 0}, "on_each_pair's_order": {"agree": 10, "disagree": 0}, "mean_difference": -0.0122, "mean_absolute_difference_as_percent_of_the_mean_size": 1.7, "mean_absolute_difference_in_changes_between_members_as_percent_of_their_mean_size": 5.3}, "PBEsol against r²SCAN+rVV10": {"on_each_member's_sign": {"agree": 5, "disagree": 0}, "on_each_pair's_order": {"agree": 8, "disagree": 1, "too_close_to_tell": 1}, "mean_difference": 0.125, "mean_absolute_difference_as_percent_of_the_mean_size": 10.7, "mean_absolute_difference_in_changes_between_members_as_percent_of_their_mean_size": 12.0}, "LDA against r²SCAN+rVV10": {"on_each_member's_sign": {"agree": 5, "disagree": 0}, "on_each_pair's_order": {"agree": 9, "disagree": 1}, "mean_difference": 0.0776, "mean_absolute_difference_as_percent_of_the_mean_size": 6.6, "mean_absolute_difference_in_changes_between_members_as_percent_of_their_mean_size": 10.7}, "one-shot HSE06 against r²SCAN+rVV10": {"on_each_member's_sign": {"agree": 5, "disagree": 0}, "on_each_pair's_order": {"agree": 9, "disagree": 1}, "mean_difference": 0.0136, "mean_absolute_difference_as_percent_of_the_mean_size": 3.1, "mean_absolute_difference_in_changes_between_members_as_percent_of_their_mean_size": 9.0}}}, {"quantity": "the change in the top's vacuum level over the bottom's, with the dopants in the top layer, in eV", "methods_and_checks": [{"for": ["monoclinic (P2₁/c), (-111)", "monoclinic (P2₁/c), (001)", "polar orthorhombic (Pca2₁), (100)", "tetragonal (P4₂/nmc), (101)"], "about": "Single points, in VASP unless another code is named, on r²SCAN+rVV10 structures that the learned potential PET-MAD searched, at 0 K with static nuclei. One-shot HSE06 is HSE06's energy and levels on r²SCAN+rVV10's orbitals, without self-consistency. Each member is in the lowest form that was found to keep its phase and its dopants' depth, and their sites in those needn't be alike. It hasn't been checked against measurements. A search with twice the effort, from another seed, found a lower form, by over 0.05 eV a cell, in 3 of 35 of the dopants' depths that keep their phase. The largest gain was 1.05 eV a cell, or 70% of their mean solution energy. A doped film often has several nearly tied forms, and which is lowest can change the vacuum's step by 1 eV, or as much as its whole size."}, {"for": ["polar orthorhombic (Pca2₁), (001), with 2 × (OH⁻ added on the polarisation's positive face and H⁺ added on its negative one)"], "about": "Single points, in VASP unless another code is named, on r²SCAN+rVV10 structures that the learned potential PET-MAD searched, at 0 K with static nuclei. One-shot HSE06 is HSE06's energy and levels on r²SCAN+rVV10's orbitals, without self-consistency. Each member is in the lowest form that was found to keep its phase and its dopants' depth, and their sites in those needn't be alike. It hasn't been checked against measurements. A search with twice the effort, from another seed, found a lower form, by over 0.05 eV a cell, in 3 of 35 of the dopants' depths that keep their phase. The largest gain was 1.05 eV a cell, or 70% of their mean solution energy. With hydrogen on the faces, the levels depend on which of several nearly tied arrangements is lowest. In 33 of our first 94 watered films with several forms, those within 0.1 eV of each other differed by over 0.5 eV in the vacuum's step, and by up to 1.9 eV, or 30% of an ionisation energy. A doped film often has several nearly tied forms, and which is lowest can change the vacuum's step by 1 eV, or as much as its whole size."}], "members": [{"member": "monoclinic (P2₁/c), (-111)", "r²SCAN+rVV10": 0.01, "r²SCAN": 0.01, "PBEsol": 0.01, "LDA": 0.01}, {"member": "monoclinic (P2₁/c), (001)", "note": "Its record lists doubts. ", "r²SCAN+rVV10": 0.02, "r²SCAN": 0.02, "PBEsol": 0.02, "LDA": 0.02}, {"member": "polar orthorhombic (Pca2₁), (001), with 2 × (OH⁻ added on the polarisation's positive face and H⁺ added on its negative one)", "note": "Its record lists doubts. With the dopants in the middle, the bonds of a face's layer change by 0.61 Å, though the film passes our mark, so the values that count from it include that rearrangement. Its top is the polarisation's negative face.", "r²SCAN+rVV10": 1.02, "r²SCAN": 1.03, "PBEsol": 0.97, "LDA": 0.98}, {"member": "polar orthorhombic (Pca2₁), (100)", "note": "Its record lists doubts.", "r²SCAN+rVV10": 0.78, "r²SCAN": 0.79, "PBEsol": 0.72, "LDA": 0.72}, {"member": "tetragonal (P4₂/nmc), (101)", "r²SCAN+rVV10": 0.11, "r²SCAN": 0.11, "PBEsol": 0.1, "LDA": 0.1}], "agreement": {"margin": 0.05, "all methods": {"on_each_member's_sign": {"agree": 3, "disagree": 0, "too_close_to_tell": 2}, "on_each_pair's_order": {"agree": 9, "disagree": 0, "too_close_to_tell": 1}}, "r²SCAN against r²SCAN+rVV10": {"on_each_member's_sign": {"agree": 3, "disagree": 0, "too_close_to_tell": 2}, "on_each_pair's_order": {"agree": 9, "disagree": 0, "too_close_to_tell": 1}, "mean_difference": 0.004, "mean_absolute_difference_as_percent_of_the_mean_size": 1.0, "mean_absolute_difference_in_changes_between_members_as_percent_of_their_mean_size": 1.1}, "PBEsol against r²SCAN+rVV10": {"on_each_member's_sign": {"agree": 3, "disagree": 0, "too_close_to_tell": 2}, "on_each_pair's_order": {"agree": 9, "disagree": 0, "too_close_to_tell": 1}, "mean_difference": -0.024, "mean_absolute_difference_as_percent_of_the_mean_size": 6.2, "mean_absolute_difference_in_changes_between_members_as_percent_of_their_mean_size": 6.1}, "LDA against r²SCAN+rVV10": {"on_each_member's_sign": {"agree": 3, "disagree": 0, "too_close_to_tell": 2}, "on_each_pair's_order": {"agree": 9, "disagree": 0, "too_close_to_tell": 1}, "mean_difference": -0.022, "mean_absolute_difference_as_percent_of_the_mean_size": 5.7, "mean_absolute_difference_in_changes_between_members_as_percent_of_their_mean_size": 5.8}}}]}